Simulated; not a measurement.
{"material": "amorphous SiO₂/largely crystalline HfO₂ with an oxide layer of 50% Sn and 50% Te", "family": "dipole layers between amorphous silica and largely crystalline hafnia", "design": {"dopant": "Sn", "codopant": "Te", "share": 50}, "added_cations_1e14_per_cm2": {"Sn": 3.63, "Te": 3.63}, "method": "Learned potentials made this structure. NEP89 quenched the two films, and PET-MAD relaxed them, and then, with every mass set to 25 u, melted the middle of the stack at 5000 K, held it at 3200 K for 4.5 ps, cooled it to 1400 K in 9 ps and then to 100 K, and relaxed it. r²SCAN at 500 eV (PAW, Γ point, dipole correction) then relaxed it for up to 12 steps, towards 0.12 eV/Å. Atoms tagged 0 stayed where the potentials put them, and those tagged 2 moved as one body. The undoped stacks' and crystalline oxides' values were calculated beforehand in the DFT code, with the same PAW files. A threshold shift is the vacuum step of a blank, which is the same stack with a layer of HfO₂, less this stack's.", "check_against_measurements": "This method missed its check: for six elements, differences between mean shifts were 0.32 V off, where 0.25 was allowed and predicting no change gives 0.44. That supports a large change's direction, and not its size. The other quantities are unchecked. No measured shift was compared for Sn. No measured shift was compared for Te.", "limits": "There is no silicon channel, gate metal or fixed charge, and the layer was put at the interface by hand. The potentials have no explicit long-range electrostatics. PET-MAD's energies favour large dipoles more than r²SCAN's do, so it probably exaggerates differences between layers. The slab's free faces can set its gap. The melt's height is fixed by an assumed volume for each oxide, which the added thickness mostly repeats.", "note": "This is one small glass. Its step scatters from glass to glass by 0.6 to 1.2 V, depending on the layer, so only the mean of many is a prediction. A state's shares are as the DFT code divides it among the atoms, and another division would give other shares.", "zero_of_the_shifts": "The blank only adds HfO₂ to HfO₂, which should shift nothing, yet its vacuum step lies 0.26 ± 0.05 V from that of the stack with no layer, for an unknown cause. So the zero of these shifts is unsure by about that much, and those from the blank were mostly more negative than the measured ones.", "threshold_shift_of_all_cells_V": {"mean": -0.39, "standard_error": 0.078, "cells": 126, "mean_from_the_stack_with_no_layer": -0.134}, "r2SCAN": {"vacuum_step_hafnia_less_silica_eV": 0.128, "slab_gap_eV": 1.999, "highest_filled_state_shares": {"O": 0.95, "Si": 0.0, "Hf": 0.04, "Te": 0.0, "Sn": 0.0}, "lowest_empty_state_shares": {"O": 0.57, "Si": 0.03, "Hf": 0.01, "Te": 0.08, "Sn": 0.31}, "threshold_shift_V": -0.924, "largest_force_left_eV_per_angstrom": 0.077, "dopants": {"Sn": {"effective_coordination_number": 5.03, "oxygen_bond_angstrom": 2.036, "share_of_its_oxygens_on_Si": 0.4, "share_of_its_oxygens_on_Hf": 0.13}, "Te": {"effective_coordination_number": 3.21, "oxygen_bond_angstrom": 1.898, "share_of_its_oxygens_on_Si": 0.15, "share_of_its_oxygens_on_Hf": 0.46}}, "Si_O_Si_bridges": 43, "oxygens_on_one_Si": 10, "O_O_bonds": 0}, "structure_from_the_learned_potentials": {"cell_angstrom": [10.5, 10.5, 30.0], "elements": "O Si O O Si O O O Si O O O Si Si O O Si O O Si Si Si O O O O O O O Si Si O O Si O Si Si O Si O O O O O O O Si O O Si O Si O Si O Si O O O Si O O O Si O O Si Si O O O O O O Hf O O Hf O Hf O Hf O O Hf O O O O O O Hf O O Hf Hf O O Hf O Hf O O O O O O Hf Hf Hf O Hf O Hf Hf O Hf O O O O Hf O O O Hf Hf O O Hf O O O Hf O O Hf O O O Hf O O O Te O Te O O Sn Te O Sn Sn O O O O O Sn O O Te O O O O O", "tags": "111010011110011110000000011011011100110100001000111110100110100100001011222122221211212122112121111122112111112221121122112212211222121112221221111111111111111111111111", "positions_angstrom": [[1.484, 7.324, 10.315], [9.49, 8.91, 12.2], [5.915, 6.11, 9.294], [5.727, 4.44, 7.488], [4.377, 8.528, 11.687], [9.86, 3.636, 6.088], [4.069, 10.345, 7.827], [6.926, 5.602, 12.424], [1.994, 1.664, 11.094], [7.137, 4.052, 9.981], [5.658, 7.887, 12.44], [3.89, 1.062, 5.484], [5.192, 7.603, 6.272], [5.527, 0.896, 11.35], [1.083, 4.709, 9.877], [3.299, 5.706, 9.256], [1.73, 6.054, 9.324], [2.062, 2.992, 5.837], [9.553, 6.292, 6.246], [6.739, 4.906, 8.645], [4.602, 10.347, 6.281], [10.162, 10.208, 6.714], [0.714, 2.523, 8.024], [4.682, 3.587, 5.4], [3.867, 2.398, 7.743], [8.323, 7.939, 12.798], [2.123, 0.704, 12.414], [0.279, 1.008, 5.917], [9.007, 2.347, 9.608], [8.367, 8.516, 9.54], [3.622, 2.554, 6.123], [3.014, 7.917, 12.407], [5.078, 2.329, 11.978], [7.059, 7.173, 12.026], [6.201, 0.14, 6.449], [4.479, 6.776, 9.116], [1.582, 7.31, 11.932], [0.606, 1.239, 10.401], [4.22, 1.172, 8.769], [3.091, 1.442, 9.954], [7.399, 4.626, 5.512], [4.439, 8.884, 5.574], [8.222, 4.952, 7.959], [5.248, 6.187, 5.478], [5.558, 1.072, 9.685], [1.017, 6.368, 7.954], [5.783, 4.693, 5.895], [9.318, 7.638, 8.582], [1.278, 5.729, 12.335], [0.77, 4.444, 11.426], [4.481, 10.139, 11.666], [4.828, 10.257, 17.204], [6.555, 4.587, 15.114], [8.778, 4.847, 6.412], [7.433, 7.571, 10.473], [7.301, 9.563, 6.952], [8.658, 9.953, 6.173], [1.638, 3.12, 11.809], [8.062, 10.26, 14.778], [10.303, 7.266, 7.338], [7.753, 2.874, 12.123], [10.142, 0.188, 8.268], [4.367, 7.405, 7.642], [8.43, 3.398, 10.718], [7.586, 9.566, 8.554], [0.325, 8.695, 6.684], [10.347, 1.604, 9.035], [0.586, 2.57, 6.409], [9.657, 4.27, 11.38], [6.732, 8.081, 6.549], [9.33, 9.229, 10.63], [4.332, 7.982, 10.165], [8.757, 9.507, 22.586], [5.258, 6.784, 22.785], [1.758, 8.258, 24.171], [3.53, 9.352, 16.996], [3.5, 1.863, 24.594], [0.004, 0.422, 23.064], [5.251, 4.255, 22.588], [0.004, 5.671, 23.071], [10.466, 5.416, 20.95], [5.26, 8.258, 24.175], [3.532, 5.414, 21.0], [3.421, 3.018, 20.163], [7.006, 0.42, 23.072], [6.483, 2.261, 14.393], [7.003, 1.86, 24.6], [6.893, 2.874, 20.75], [0.008, 9.554, 24.538], [1.756, 6.784, 22.783], [5.174, 5.421, 19.001], [8.759, 4.073, 20.481], [1.754, 1.534, 22.779], [7.048, 5.414, 20.877], [8.752, 3.007, 24.176], [1.851, 9.416, 20.497], [3.486, 0.084, 20.908], [1.183, 10.36, 18.613], [7.042, 1.479, 19.282], [6.045, 9.382, 16.469], [1.752, 3.006, 24.172], [7.011, 9.554, 24.548], [0.262, 7.545, 17.271], [6.97, 8.152, 20.738], [3.507, 7.114, 24.594], [7.178, 6.364, 17.084], [5.233, 7.888, 18.955], [5.177, 3.944, 20.355], [10.365, 1.456, 19.201], [3.595, 6.693, 19.411], [0.004, 1.859, 24.596], [3.505, 5.671, 23.07], [8.756, 6.785, 22.784], [5.768, 2.739, 16.41], [1.822, 4.129, 20.489], [8.754, 1.537, 22.782], [10.401, 6.681, 19.132], [0.1, 8.151, 20.514], [3.51, 9.556, 24.546], [0.009, 7.112, 24.599], [8.723, 0.119, 18.983], [8.745, 9.207, 20.467], [5.263, 9.505, 22.59], [5.256, 1.533, 22.786], [8.641, 7.885, 18.932], [8.758, 8.258, 24.172], [7.005, 5.67, 23.073], [0.074, 0.188, 20.926], [4.089, 3.88, 16.213], [3.505, 0.42, 23.069], [6.995, 4.302, 24.549], [1.762, 9.505, 22.585], [1.569, 3.944, 14.858], [5.252, 3.008, 24.174], [6.94, 0.167, 20.9], [8.704, 2.617, 19.042], [5.214, 9.31, 20.473], [8.746, 4.257, 22.591], [7.009, 7.11, 24.6], [1.752, 4.255, 22.589], [6.972, 6.676, 19.225], [10.497, 4.302, 24.545], [3.5, 4.305, 24.546], [4.148, 4.507, 13.453], [3.181, 4.954, 15.005], [6.943, 0.337, 11.937], [1.543, 9.056, 17.178], [5.84, 2.92, 18.398], [5.405, 0.057, 18.731], [0.648, 0.933, 13.646], [7.844, 9.983, 16.6], [8.815, 5.397, 18.988], [0.167, 2.921, 15.91], [7.916, 1.236, 13.42], [9.61, 10.428, 12.838], [3.494, 8.075, 20.856], [0.641, 2.6, 17.752], [0.198, 2.907, 20.541], [0.43, 8.25, 12.572], [6.04, 3.808, 13.035], [9.133, 4.216, 16.249], [4.643, 1.158, 16.44], [8.043, 5.665, 15.615], [1.789, 5.556, 19.023], [9.684, 2.278, 14.072], [0.995, 1.028, 15.536], [7.373, 1.289, 17.006], [2.203, 8.143, 18.758]]}, "structure_after_r2SCAN": {"cell_angstrom": [10.5, 10.5, 30.0], "elements": "O Si O O Si O O O Si O O O Si Si O O Si O O Si Si Si O O O O O O O Si Si O O Si O Si Si O Si O O O O O O O Si O O Si O Si O Si O Si O O O Si O O O Si O O Si Si O O O O O O Hf O O Hf O Hf O Hf O O Hf O O O O O O Hf O O Hf Hf O O Hf O Hf O O O O O O Hf Hf Hf O Hf O Hf Hf O Hf O O O O Hf O O O Hf Hf O O Hf O O O Hf O O Hf O O O Hf O O O Te O Te O O Sn Te O Sn Sn O O O O O Sn O O Te O O O O O", "tags": "111010011110011110000000011011011100110100001000111110100110100100001011222122221211212122112121111122112111112221121122112212211222121112221221111111111111111111111111", "positions_angstrom": [[1.493, 7.298, 10.326], [9.516, 8.834, 12.192], [5.915, 6.107, 9.286], [5.727, 4.44, 7.488], [4.403, 8.512, 11.692], [9.86, 3.636, 6.088], [4.069, 10.345, 7.827], [6.924, 5.558, 12.369], [2.0, 1.639, 11.09], [7.148, 4.048, 9.971], [5.682, 7.863, 12.435], [3.89, 1.062, 5.484], [5.192, 7.603, 6.272], [5.56, 0.878, 11.333], [1.083, 4.699, 9.861], [3.303, 5.701, 9.244], [1.733, 6.043, 9.322], [2.062, 2.992, 5.837], [9.553, 6.292, 6.246], [6.739, 4.906, 8.645], [4.602, 10.347, 6.281], [10.162, 10.208, 6.714], [0.714, 2.523, 8.024], [4.682, 3.587, 5.4], [3.867, 2.398, 7.743], [8.354, 7.854, 12.774], [2.139, 0.666, 12.4], [0.279, 1.008, 5.917], [9.004, 2.346, 9.579], [8.366, 8.511, 9.54], [3.622, 2.554, 6.123], [3.039, 7.897, 12.406], [5.126, 2.304, 11.976], [7.068, 7.13, 12.006], [6.201, 0.14, 6.449], [4.479, 6.776, 9.116], [1.616, 7.266, 11.941], [0.598, 1.242, 10.404], [4.22, 1.172, 8.769], [3.087, 1.398, 9.945], [7.399, 4.626, 5.512], [4.439, 8.884, 5.574], [8.222, 4.952, 7.959], [5.248, 6.187, 5.478], [5.562, 1.077, 9.667], [1.017, 6.368, 7.954], [5.783, 4.693, 5.895], [9.318, 7.638, 8.582], [1.316, 5.685, 12.334], [0.8, 4.411, 11.414], [4.515, 10.121, 11.656], [5.294, 9.963, 17.267], [6.624, 4.572, 15.065], [8.778, 4.847, 6.412], [7.423, 7.565, 10.456], [7.301, 9.563, 6.952], [8.658, 9.953, 6.173], [1.706, 3.111, 11.762], [7.959, 10.202, 14.704], [10.303, 7.266, 7.338], [7.789, 2.843, 12.099], [10.142, 0.188, 8.268], [4.367, 7.405, 7.642], [8.442, 3.389, 10.707], [7.586, 9.566, 8.554], [0.325, 8.695, 6.684], [10.347, 1.604, 9.035], [0.586, 2.57, 6.409], [9.688, 4.236, 11.372], [6.732, 8.081, 6.549], [9.361, 9.175, 10.626], [4.343, 7.976, 10.166], [9.112, 9.456, 22.594], [5.613, 6.733, 22.793], [2.114, 8.207, 24.179], [4.027, 9.025, 17.0], [3.855, 1.812, 24.603], [0.36, 0.371, 23.073], [5.606, 4.204, 22.596], [0.36, 5.62, 23.08], [10.821, 5.371, 20.943], [5.615, 8.206, 24.183], [3.886, 5.357, 21.008], [3.749, 2.96, 20.166], [7.361, 0.369, 23.08], [6.593, 2.221, 14.356], [7.359, 1.809, 24.608], [7.212, 2.817, 20.729], [0.363, 9.502, 24.546], [2.111, 6.733, 22.791], [5.517, 5.34, 19.014], [9.109, 4.018, 20.483], [2.11, 1.483, 22.787], [7.421, 5.361, 20.876], [9.107, 2.956, 24.184], [2.212, 9.375, 20.515], [3.841, 0.027, 20.908], [1.552, 10.308, 18.588], [7.367, 1.415, 19.283], [6.654, 9.144, 16.751], [2.107, 2.955, 24.18], [7.366, 9.503, 24.556], [0.7, 7.51, 17.272], [7.347, 8.085, 20.746], [3.862, 7.063, 24.603], [7.428, 6.192, 17.098], [5.591, 7.812, 19.005], [5.493, 3.881, 20.379], [10.701, 1.38, 19.184], [3.95, 6.639, 19.435], [0.359, 1.808, 24.604], [3.861, 5.62, 23.078], [9.112, 6.733, 22.792], [5.983, 2.516, 16.412], [2.173, 4.092, 20.507], [9.11, 1.486, 22.791], [10.756, 6.625, 19.151], [0.451, 8.107, 20.505], [3.865, 9.505, 24.554], [0.364, 7.06, 24.607], [9.052, 0.033, 18.919], [9.096, 9.15, 20.461], [5.618, 9.454, 22.598], [5.611, 1.482, 22.794], [9.001, 7.815, 18.909], [9.114, 8.207, 24.181], [7.36, 5.618, 23.081], [0.409, 0.142, 20.908], [4.206, 3.47, 16.11], [3.86, 0.369, 23.077], [7.35, 4.251, 24.557], [2.117, 9.454, 22.593], [1.695, 3.484, 14.769], [5.607, 2.957, 24.182], [7.317, 0.111, 20.902], [9.037, 2.532, 19.079], [5.569, 9.234, 20.514], [9.101, 4.206, 22.599], [7.364, 7.059, 24.608], [2.107, 4.204, 22.597], [7.327, 6.613, 19.24], [10.852, 4.251, 24.554], [3.856, 4.254, 24.554], [4.189, 4.435, 13.474], [3.209, 4.602, 15.061], [6.99, 0.31, 11.864], [1.971, 8.98, 17.19], [6.102, 2.776, 18.367], [5.747, -0.048, 18.777], [0.687, 0.8, 13.656], [8.32, 9.994, 16.526], [9.194, 5.317, 18.97], [0.146, 2.729, 15.888], [7.974, 1.171, 13.361], [9.642, 10.344, 12.818], [3.849, 8.012, 20.892], [0.872, 2.504, 17.645], [0.577, 2.86, 20.474], [0.456, 8.187, 12.587], [6.088, 3.77, 13.066], [9.169, 4.058, 16.146], [5.096, 0.811, 16.393], [8.159, 5.566, 15.56], [2.148, 5.512, 19.015], [9.76, 2.203, 13.975], [0.726, 0.708, 15.58], [7.772, 1.267, 16.954], [2.58, 8.117, 18.804]]}, "run_times": ["melt and quench of 2 cells with the learned potential PET-MAD, 64 runs (168 atoms): 2,907 to 5,144 s each on 4 vCPUs (AMD EPYC).", "r²SCAN relaxation, 128 runs (168 atoms): 144 to 926 s each on 16 vCPUs (AMD EPYC, Intel Xeon).", "HSE06 single point, 4 runs (168 atoms): 432 to 620 s each on 16 vCPUs (AMD EPYC)."]}